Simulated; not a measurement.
{"formula": "CsCdAuS2", "space_group": "Cmme", "property": "relaxed structure and ground state", "method": {"name": "PBEsol", "program": "VASP 6.6.1", "in_general": "The crystal is relaxed with density functional theory in VASP, a plane-wave PAW code, using PBEsol, a GGA functional, with spin. DFT starts from a learned potential's guess (PET-MAD or PET-OMat) where that lies near the starting structure, and from the starting structure too where the guess goes far. A few collinear magnetic orders are tried wherever a moment survives, and the relaxation keeps the starting symmetry unless such an order lowers it. All this is at 0 K, for perfectly ordered crystals, without zero-point energy, spin–orbit coupling, a Hubbard U or long-range dispersion forces. VASP gives the energies, forces and stresses, and our own optimiser moves the atoms and the cell, with the stress corrected for the finite cutoff."}, "structure": {"cell": {"a": 6.554, "b": 13.798, "c": 6.078}, "sites": [["Cs", "4g", 0, 0.25, 0.2664], ["Cd", "4a", 0.25, 0, 0], ["Au", "4d", 0, 0, 0.5], ["S", "8m", 0, 0.1093, 0.7877]], "relaxed_in": "PBEsol", "starting_structure": "a measured one from the Crystallography Open Database", "before_relaxation": {"space_group": "Cmme", "cell": {"a": 6.583, "b": 14.055, "c": 6.037}, "sites": [["Cs", "4g", 0, 0.25, 0.2719], ["Cd", "4a", 0.25, 0, 0], ["Au", "4d", 0, 0, 0.5], ["S", "8m", 0, 0.1087, 0.7881]]}}, "values": {"volume_Å3_per_atom": 27.49, "density_g_per_cm3": 6.12, "formation_energy_eV_per_atom": -0.728, "band_gap_eV": 2.1, "least_direct_gap_eV": 2.35, "magnetic_order": "none"}, "measured": ["Measured at an unlisted temperature: a = 6.583 Å, b = 14.055 Å and c = 6.037 Å (Chemistry - A European Journal, 1998; COD 1510375). The relaxed volume is 1.6% smaller. In the measured cell, the relaxed fractional coordinates put every atom within 0.04 Å of its measured place."], "notes_on_the_results": {"notes": ["Relaxed CsCdAuS₂: space group Cmme, 10 atoms in the primitive cell, 27.49 Å³ per atom, 6.12 g/cm³", "Neighbours: Cs has 8 S (2 at 3.50, 2 at 3.72 and 4 at 3.82 Å) and 2 Au at 3.73 Å [CsS₈ cube]. Cd has 4 S at 2.57 Å [CdS₄ tetrahedron, angles 101 to 120°]. Au has 2 S at 2.31 Å (180° apart). S has 1 Au at 2.31 Å, 2 Cd at 2.57 Å and 4 Cs (1 at 3.50, 1 at 3.72 and 2 at 3.82 Å). The shortest Cd–Cd distance is 3.28 Å, Au–Au 3.28 Å and Cd–Au 3.45 Å.", "Formation energy: −0.728 eV per atom, from bcc Cs (space group Im-3m), hcp Cd (space group P6_3/mmc), fcc Au (space group Fm-3m) and orthorhombic S₈ (space group Fddd).", "Magnetism: no moments survive from a start with parallel spins.", "Band gap (PBEsol): 2.10 eV, indirect, from the zone-boundary point k = (0, 0, 0.5) to a point near k = (0, 0, 0.07). The least direct gap is 2.35 eV, at a point near k = (0, 0, 0.13). Here k is in the reciprocal axes of the conventional cell."]}, "run_times": {"this_calculation": ["VASP, PBEsol single point, 2 runs (10 atoms): 26 s (16 k-points, spin-polarised, light settings) and 75 s (96 k-points) on 16 vCPUs.", "The learned potential PET-OMat, finite-difference Hessian to precondition DFT's relaxation (10 atoms): 7 s on 4 vCPUs (Intel Xeon).", "VASP, PBEsol relaxation (10 atoms, 16 k-points, 4 steps): 59 s on 16 vCPUs (Intel Xeon).", "VASP, PBEsol single point with band energies (10 atoms, 36 k-points, bands at 121 k-points): 3.5 min on 16 vCPUs (Intel Xeon).", "Together these used 99 vCPU-minutes."]}}